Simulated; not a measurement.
{"formula": "SnNb2O6", "space_group": "C2/c", "property": "an insulator's band gap by Slater's half-occupation idea, a semilocal stand-in for GW", "method": {"name": "the DFT-1/2 method, starting from the crystal as relaxed in r²SCAN", "program": "VASP 6.6.1; Quantum ESPRESSO 7.5 for the free atoms' tabulated potentials", "run_in": "PBEsol-1/2", "in_general": "Ferreira, Marques and Teles's method (2008) adds to PBEsol the change in an atom's potential on losing half an electron, cut off to give the widest gap. It is self-consistent, without spin–orbit coupling. Against Tran and Blaha's measured gaps (2017), ours average 0.3 eV too wide for 32 semiconductors (at worst 1.0), and too narrow for five wide-gap oxides (0.5), seven wide-gap halides (1.0), and copper(I) oxide and halides (0.9). Quantum ESPRESSO's atomic code gives that change in the potential, and VASP the levels. Our own scripts trim the change, add it to the PAW data, choose the shells and radii, and find the band edges.", "caveats": ["Its base functional and its rule for d shells were kept here partly because the alternatives overshot measured gaps further, and this crystal may have been among those compared."]}, "structure": {"cell": {"a": 17.168, "b": 4.892, "c": 5.586, "beta": 91.4}, "sites": [["Sn", "4e", 0, 0.2273, 0.25], ["Nb", "8f", 0.1699, 0.2407, 0.6749], ["O", "8f", 0.0729, 0.0804, 0.5931], ["O", "8f", 0.1435, 0.4605, 0.9267], ["O", "8f", 0.2192, 0.0607, 0.3508]], "relaxed_in": "r²SCAN", "starting_structure": "a measured one from the Crystallography Open Database"}, "values": {"band_gap_in_PBEsol-1/2_in_eV": 2.81, "excess_of_the_least_direct_gap_over_the_band_gap_in_PBEsol-1/2_in_eV": 0.13}, "notes_on_the_results": {"notes": ["Band gap in PBEsol-1/2, by VASP, on the structure that r²SCAN gave: 2.81 eV, indirect, from the zone-boundary point k = (1, 0, 0) to a point near k = (0.96, 0.27, 0.2). The least direct gap is 2.94 eV, at a point near k = (1, 0.19, −0.08). Here k is in the reciprocal axes of the conventional cell.", "In plain PBEsol, the valence top's projection on the atoms' orbitals is 43% O p and 41% Sn s. Half an electron was taken from each of O 2p and Sn 5s.", "The radii were scanned on a coarser k-mesh, where plain PBEsol gives a gap of 1.74 eV. Each shell was scanned with the other kept shells corrected. With O 2p's potential cut off at 0.98, 1.15 and 1.35 Å, the gap is 2.80, 2.81 and 2.71 eV, against 2.44 without it, so 1.07 Å was taken, at the peak of a curve through those. With Sn 5s's potential cut off at 1.93, 2.25 and 2.64 Å, the gap is 2.79, 2.82 and 2.75 eV, against 1.77 without it, so 2.18 Å was taken, at the peak of a curve through those.", "With the correction, the projection is 45% Sn s and 41% O p at the valence top, and 85% Nb d at the conduction bottom.", "Band gap in r²SCAN itself, by our DFT code in the ground state: 1.93 eV, indirect, from the zone-boundary point k = (1, 0, 0) to a point near k = (0.98, 0.27, −0.14)."]}, "run_times": {"this_calculation": ["VASP, PBEsol-1/2 ground state and band-edge search, with the coarser runs that choose the correction (18 atoms, 36 k-points): 20 min on 16 vCPUs (Intel Xeon)."]}}